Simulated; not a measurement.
{"formula": "CuGaO2", "space_group": "R-3m", "property": "point defect", "of": {"defect": "interstitial Cu"}, "method": {"name": "r²SCAN supercell at one k-point, searched from several starting structures in PBEsol, relaxed in VASP, given its energies by single points in our DFT code, corrected for its size, and set against HSE06's band edges", "program": "VASP 6.6.1 for the supercells' structures, with our DFT code for their energies, our DFT code for the band edges and the permittivity, and pydefect 0.10.1 for the correction", "known_error": "This sort of defect wasn't checked systematically, but donors' levels deeper than 0.1 eV were 0.4 eV from measured ones on average, and anion vacancies' 0.6 eV; formation energies were 0.5 eV off for Schottky and Frenkel pairs, nearly all in halides, and a like calculation of neutral oxygen vacancies was 0.8 eV off. All those tests but the oxygen vacancies' had VASP's energies for the supercells, and not our DFT code's. The cells weren't relaxed again in our DFT code, which would usually change the energies only slightly."}, "notes": ["Charges from +3 to −1 were calculated, in a supercell of 80 atoms whose images lie 10.3 Å apart. There, at one mean-value k-point, away from Γ, VASP relaxed nine defect structures with PBEsol, and then, with r²SCAN, the best at each charge that the defect held. A relaxation stops, often at its first step in the second functional, once it is predicted to gain under 4 meV more in the first or 8 meV in the second, and that gain is counted. One that runs out of steps may have up to 50 meV left. The size correction (after Kumagai and Oba) uses a static permittivity of 6.9 to 11.3 by axis.", "Where Cu has a partly filled d or f shell, its levels are less sure, since r²SCAN misplaces such a shell.", "O₂ is taken as no richer than at 1000 K and 1 bar, and all else is at 0 K.", "Only its likeliest places were calculated, so a lower one may have been missed. Only the nearest neighbours are listed, so longer bonds may be left out. HSE06 often makes so wide a gap too narrow, by a few tenths of an eV or, in the widest, by over 2 eV, so levels may lie further from one edge or both than is given, and one just inside the true gap may be missed. The edges' error also passes into the formation energies of charged states, and of those with a shallow or localised carrier.", "The remaining notes are on the crystal's structure and ground state.", "r²SCAN puts Cu's and Ag's filled d levels too high, so such a compound's gap is typically 0.8 to 1.5 eV too narrow, and can close."], "caution": "Some of these results are doubtful; see the notes after them.", "values": {"host_band_gap_eV": 2.45, "stable_charges": [1, 0], "transition_levels": [{"charges": "+1/0", "above_valence_band_eV": 2.38, "below_conduction_band_eV": 0.07, "kind": "shallow donor"}], "formation_energy_with_fermi_level_at_valence_band_top_eV": {"+1": 1.38, "0": 3.76}, "formation_energy_with_fermi_level_in_mid_gap_eV": 2.61, "growth_for_these_energies": {"favours_the_defect": "most", "chemical_potentials_from_elements_at_0_K_eV": {"Cu": 0.0}, "in_equilibrium_with": ["elemental Cu"]}, "opposite_growth": {"chemical_potentials_from_elements_at_0_K_eV": {"Cu": -0.1}, "in_equilibrium_with": ["solid CuO from the Materials Project", "solid Ga₂O₃ from the Materials Project"], "adds_to_formation_energy_eV": 0.1}}, "structure": {"cell": {"a": 2.966, "c": 17.149}, "sites": [["Cu", "3a", 0, 0, 0], ["Ga", "3b", 0, 0, 0.5], ["O", "6c", 0, 0, 0.1079]], "relaxed_in": "r²SCAN", "starting_structure": "a calculated one from the Materials Project"}, "ground_state": {"method": "r²SCAN", "program": "our DFT code", "energy_above_hull_meV_per_atom": 0, "magnetic_order": "none"}, "notes_on_the_results": {"notes": ["Aligned by the mean electrostatic potential, HSE06's valence-band top lies 0.83 eV below r²SCAN's, and its conduction-band bottom 0.31 eV above r²SCAN's, whose gap is 1.31 eV with the supercell's settings. Unless it is said below, a deep level stays put while those edges move, so its depth changes by that edge's shift.", "The formation energies and levels are from single points in our DFT code with r²SCAN, at the same k-point, on the structures that VASP relaxed: the perfect cell's and the defect's at charges of +1, 0 and −1. The elements' energies are our DFT code's too, as the chemical potentials are. The structures, the spins, the orbitals that decide which states count and the band masses are VASP's. So are r²SCAN's own gap and band edges above.", "The level (+1/0) is shallow: no deeper state of its electron was found by a search that began in PBEsol, and a hydrogen-like model with a calculated band mass of 0.49 free-electron masses binds it by roughly 0.072 eV.", "At a charge of +1, it has 3 O at 2.18 Å and 3 Cu at 2.27 Å.", "With the Fermi level at the valence-band top, the formation energy is 6.71 eV at a charge of −1. By these runs that charge is never stable, and in a larger cell the defect may not keep it."]}, "run_times": {"this_property": ["Our DFT code, r²SCAN single point, 5 runs: from 2 s (4 atoms, 256 k-points) to 56 s (81 atoms, 1 k-point, spin-polarised) on 4 vCPUs, summing to 2.3 min.", "Our DFT code, HSE06 single point with band energies (4 atoms, 432 k-points, bands at 2 k-points): 19 s on 16 vCPUs (AMD EPYC).", "Our DFT code, r²SCAN single point with band energies (4 atoms, 400 k-points, bands at 4 k-points): 3 s on 4 vCPUs (AMD EPYC).", "Our DFT code, r²SCAN DFPT Γ-point phonons, permittivity and Born charges with their ground state (4 atoms, 432 k-points, further k-points of its own for the field's response): 21 s on 4 vCPUs (AMD EPYC).", "pydefect, finite-size charge corrections, 10 runs: 2 to 3 s each on 4 vCPUs (AMD EPYC), summing to 28 s.", "Its runs, timed or not, include those on the perfect crystal, and any on an element, but not those behind its hull of competing phases."]}}